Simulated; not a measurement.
{"formula": "Pd7Se2", "space_group": "P2_1/c", "property": "surface energy and work function", "of": {"face": "(1 0 0)", "terminations": ["half a plane of Pd, with Pd at 0.34 Å beneath it as cut", "half a plane of Pd, with Pd at 0.97 Å and Se at 1.10 Å beneath it as cut"]}, "method": {"name": "r²SCAN on a slab", "program": "dft", "known_error": "In our r²SCAN tests, work functions were 0.2 eV too low on average and up to 0.7 (37 faces of 16 crystals), and five elements' mean surface energies within 21% of measurement; compounds' are untested."}, "notes": ["The surface stress is rough: in our test on one face of a metal, it went from 0.8 to 1.9 N/m with the mesh and the thickness.", "The cut leaves half of one plane on each side, and a face that ends in a whole plane can have very different values.", "The cut breaks 31.4 Pd–Pd (2.85 to 3.09 Å) and 17.7 Pd–Se (2.48 to 2.89 Å) bonds per nm², for the two new faces together.", "The slab's two sides differ, so its energy and stress are their means, and any pair of numbers is in the order of the terminations.", "The slab is bare and stoichiometric. A learned potential (PET-OMat) chose its cut and starting positions, from which r²SCAN relaxed it, with its middle held. A reconstruction may have been missed, and no other thickness was tried."], "structure": {"cell": {"a": 5.596, "b": 5.372, "c": 9.485, "beta": 93.62}, "sites": [["Pd", "2a", 0, 0, 0], ["Pd", "4e", 0.0708, 0.1547, 0.2926], ["Pd", "4e", 0.2955, 0.0816, 0.5738], ["Pd", "4e", 0.4696, 0.5985, 0.6498], ["Se", "4e", 0.2733, 0.7281, 0.8787]], "relaxed_in": "r²SCAN", "starting_structure": "a measured one from the Crystallography Open Database", "slab": {"atoms": 36, "thickness_A": 11.2, "surface_cell": {"a": 5.37, "b": 9.48, "gamma": 90.0}}}, "values": {"mean_surface_energy_J_per_m2": 1.05, "work_function_eV": [4.83, 4.82], "mean_tensile_surface_stress_averaged_over_directions_N_per_m": 1.1, "outer_atoms_move_out_from_slab_middle_A": [{"Pd": -0.36}, {"Pd": -0.45}]}, "ground_state": {"method": "r²SCAN", "program": "dft", "energy_above_hull_meV_per_atom": 17, "magnetic_order": "none"}, "notes_on_the_results": {"notes": ["Another cut of this face gives 1.02 J/m², as the mean of its two sides.", "Another cut of this face gives 1.09 J/m²."]}, "run_times": {"this_property": ["The learned potential PET-OMat, first guess at the structure, which DFT may not use (18 atoms): 9 s on 4 vCPUs (Intel Xeon).", "The learned potential PET-OMat, screening and relaxations of candidate slabs, 3 runs (at most 112 atoms): from 76 s (1 face) to 6.3 min (15 faces) on 16 vCPUs (AMD EPYC), summing to 9.2 min.", "r²SCAN relaxation in a fixed cell, 6 runs (cell with vacuum): from 61 s (36 atoms, 28 k-points, 6 steps) to 7.2 min (72 atoms, 28 k-points, 7 steps) on 16 vCPUs, summing to 18 min.", "r²SCAN single point, 8 runs: from 55 s (18 atoms, 792 k-points) to 5.7 min (72 atoms, 60 k-points, cell with vacuum) on 16 vCPUs, summing to 20 min.", "r²SCAN single point, 2 runs (18 atoms): 4 s (770 k-points) and 5 s (990 k-points) on one H100 GPU.", "Together these used 13 vCPU-hours and 9 s of an H100.", "These runs were for 6 cuts of its faces together."]}}